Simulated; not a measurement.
{"formula": "TiMoC2", "space_group": "R-3m", "property": "surface energy and work function", "of": {"face": "(1 0 -1 1)", "terminations": ["C, with Mo at 0.65 Å beneath it as cut", "Ti, with C at 0.65 Å beneath it as cut"]}, "method": {"name": "r²SCAN on a slab", "program": "dft", "known_error": "In our r²SCAN tests, work functions were 0.2 eV too low on average and up to 0.7 (37 faces of 16 crystals), and five elements' mean surface energies within 21% of measurement; compounds' are untested."}, "notes": ["The surface stress is rough: in our test on one face of a metal, it went from 0.8 to 1.9 N/m with the mesh and the thickness.", "The slab's two sides differ, so its energy and stress are their means, and any pair of numbers is in the order of the terminations.", "The slab is bare and stoichiometric. A learned potential (PET-OMat) chose its cut and starting positions, from which r²SCAN relaxed it, with its middle held. A reconstruction may have been missed, and no other thickness was tried."], "structure": {"cell": {"a": 3.052, "c": 15.125}, "sites": [["Ti", "3a", 0, 0, 0], ["Mo", "3b", 0, 0, 0.5], ["C", "6c", 0, 0, 0.2511]], "relaxed_in": "r²SCAN", "starting_structure": "a calculated one from the Materials Project", "slab": {"atoms": 24, "thickness_A": 15.6, "surface_cell": {"a": 3.05, "b": 5.34, "gamma": 106.6}}}, "values": {"mean_surface_energy_J_per_m2": 2.86, "work_function_eV": [5.5, 3.05], "mean_tensile_surface_stress_averaged_over_directions_N_per_m": -0.2, "outer_atoms_move_out_from_slab_middle_A": [{"C": -0.13}, {"Ti": -0.16}]}, "ground_state": {"method": "r²SCAN", "program": "dft", "energy_above_hull_meV_per_atom": 109, "magnetic_order": "none"}, "notes_on_the_results": {"notes": ["The cut breaks 19.2 Ti–C (2.16 Å), 19.2 Ti–Mo (3.08 Å), 12.8 Mo–C (2.18 Å), 12.8 Mo–Mo (3.05 Å) and 12.8 Ti–Ti (3.05 Å) bonds per nm², for the two new faces together.", "Another cut of this face gives 2.53 J/m², as the mean of its two sides.", "Another cut of this face gives 2.61 J/m².", "The remaining notes are on the crystal's structure and ground state.", "The crystal lies 109 meV per atom above another structure of this formula, one from our own calculations in space group P6_3/mmc."]}, "run_times": {"this_property": ["The learned potential PET-OMat, first guess at the structure, which DFT may not use (4 atoms): 8 s on 4 vCPUs (Intel Xeon).", "The learned potential PET-OMat, screening and relaxations of candidate slabs, 3 runs (at most 112 atoms): from 25 s (1 face) to 75 s (12 faces) on 16 vCPUs (AMD EPYC), summing to 2.5 min.", "r²SCAN relaxation in a fixed cell (28 atoms, 72 k-points, cell with vacuum, 6 steps): 4 s on one H100 GPU.", "r²SCAN single point (28 atoms, 162 k-points, cell with vacuum): 3 s on one H100 GPU.", "r²SCAN single point (4 atoms, 4,860 k-points): 29 s on 4 vCPUs (Intel Xeon 6975P-C).", "r²SCAN relaxation in a fixed cell, 4 runs (cell with vacuum): from 24 s (24 atoms, 84 k-points, 5 steps) to 2.6 min (24 atoms, 84 k-points, 6 steps) on 16 vCPUs, summing to 6.3 min.", "r²SCAN single point, 6 runs: from 16 s (24 atoms, 198 k-points, cell with vacuum) to 2.3 min (48 atoms, 99 k-points, cell with vacuum) on 16 vCPUs, summing to 5.5 min.", "r²SCAN single point (4 atoms, 4,950 k-points): 42 s on 4 vCPUs (Intel Xeon).", "Together these used 3.9 vCPU-hours and 7 s of an H100.", "These runs were for 5 cuts of its faces together."]}}